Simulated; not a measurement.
{"formula": "InGaSnF6", "space_group": "P3m1", "property": "infrared spectrum", "method": {"name": "r²SCAN+rVV10, from the harmonic vibrations at Γ and the Born charges, with the response to a field in r²SCAN", "program": "dft", "known_error": "In our tests of r²SCAN on 200 measured infrared and Raman lines of 41 crystals, half of the frequencies were within 1.6% and nine in ten within 7%, soft ones worst, but no intensity was compared with a measurement."}, "notes": ["By symmetry, the optical modes are 6A1 + 8E, seen in both Raman and infrared spectra; and 2A2, seen in neither.", "Only a few kinds of bond are examined in naming a mode's motion, so it may also stretch others.", "The lines are at their harmonic, transverse frequencies, and a negative one is imaginary. Stability away from Γ wasn't calculated. Intensities are areas, averaged over directions and for a mole of the formula as it's written. A relative one has the largest as 100, and is null where symmetry forbids the line. Brackets give the direction of the field that is absorbed. Only the main shares of the kinetic energy are given.", "The values leave out spin–orbit coupling.", "The remaining notes are on the crystal's structure and ground state.", "The gap of a halide in r²SCAN+rVV10 is typically 25 to 35% too narrow, by our tests."], "caution": "Some of these results are doubtful; see the notes after them.", "structure": {"cell": {"a": 5.692, "c": 4.987}, "sites": [["In", "1a", 0, 0, 0], ["Ga", "1b", "1/3", "2/3", 0.4426], ["Sn", "1c", "2/3", "1/3", 0.5212], ["F", "3d", 0.174, 0.826, 0.6454], ["F", "3d", 0.4981, 0.5019, 0.2327]], "relaxed_in": "r²SCAN+rVV10", "starting_structure": "a calculated one from the Alexandria database"}, "values": {"infrared_active_lines": 14, "strongest_line_cm-1": 484, "its_intensity_km_per_mol": 626, "total_intensity_km_per_mol": 2766, "highest_polar_longitudinal_frequency_cm-1": 561, "lines": [{"frequency_cm-1": -24, "symmetry": "E (⊥ c)", "relative_intensity": 56, "raman_active": true, "kinetic_energy": "F 69%, Sn 28%"}, {"frequency_cm-1": 38, "symmetry": "A2", "relative_intensity": null, "raman_active": false, "kinetic_energy": "F 100%", "motion": "turns GaF₆ groups"}, {"frequency_cm-1": 80, "symmetry": "E (⊥ c)", "relative_intensity": 8, "raman_active": true, "kinetic_energy": "In 71%, Sn 17%"}, {"frequency_cm-1": 90, "symmetry": "A1 (∥ c)", "relative_intensity": 6, "raman_active": true, "kinetic_energy": "In 57%, Sn 35%"}, {"frequency_cm-1": 116, "symmetry": "A1 (∥ c)", "relative_intensity": 15, "raman_active": true, "kinetic_energy": "Ga 36%, Sn 25%, F 24%"}, {"frequency_cm-1": 119, "symmetry": "E (⊥ c)", "relative_intensity": 64, "raman_active": true, "kinetic_energy": "F 88%"}, {"frequency_cm-1": 204, "symmetry": "A2", "relative_intensity": null, "raman_active": false, "kinetic_energy": "F 100%", "motion": "bends GaF₆ groups"}, {"frequency_cm-1": 222, "symmetry": "E (⊥ c)", "relative_intensity": 7, "raman_active": true, "kinetic_energy": "F 78%", "motion": "bends GaF₆ groups"}, {"frequency_cm-1": 241, "symmetry": "A1 (∥ c)", "relative_intensity": 15, "raman_active": true, "kinetic_energy": "F 78%, Ga 20%", "motion": "bends GaF₆ groups"}, {"frequency_cm-1": 257, "symmetry": "E (⊥ c)", "relative_intensity": 87, "raman_active": true, "kinetic_energy": "F 79%, Ga 20%", "motion": "bends GaF₆ groups"}, {"frequency_cm-1": 273, "symmetry": "E (⊥ c)", "relative_intensity": 0, "raman_active": true, "kinetic_energy": "F 75%, Ga 19%", "motion": "bends GaF₆ groups"}, {"frequency_cm-1": 347, "symmetry": "E (⊥ c)", "relative_intensity": 4, "raman_active": true, "kinetic_energy": "F 98%", "motion": "stretches Ga–F antisymmetrically"}, {"frequency_cm-1": 370, "symmetry": "A1 (∥ c)", "relative_intensity": 30, "raman_active": true, "kinetic_energy": "F 86%", "motion": "bends GaF₆ groups"}, {"frequency_cm-1": 440, "symmetry": "A1 (∥ c)", "relative_intensity": 27, "raman_active": true, "kinetic_energy": "F 81%, Ga 18%", "motion": "stretches Ga–F antisymmetrically"}, {"frequency_cm-1": 484, "symmetry": "E (⊥ c)", "relative_intensity": 100, "raman_active": true, "kinetic_energy": "F 77%, Ga 23%", "motion": "stretches Ga–F antisymmetrically"}, {"frequency_cm-1": 535, "symmetry": "A1 (∥ c)", "relative_intensity": 23, "raman_active": true, "kinetic_energy": "F 96%", "motion": "stretches Ga–F"}]}, "ground_state": {"method": "r²SCAN+rVV10", "program": "dft", "energy_above_hull_meV_per_atom": 80, "magnetic_order": "none"}, "notes_on_the_results": {"notes": ["The second strongest line, at 257 cm⁻¹, is 87% as strong as the strongest, so a small error could make them change places.", "The Born charges, as means over directions and each element's atoms, are 1.94 for In, 3.31 for Ga, 3.09 for Sn and −1.39 for F. A line's dipole needn't follow from the mean Born charges, since their principal values run from −2.00 to −0.74 for F.", "The lowest vibration at Γ, at 24i cm⁻¹, is too near zero to tell whether the crystal would distort.", "The remaining notes are on the crystal's structure and ground state.", "The crystal's relaxation began in space group P3 with 9 atoms in the primitive cell, and ended within 0.03 Å of the higher symmetry of space group P3m1."]}, "run_times": {"this_property": ["r²SCAN+rVV10 finite-difference Γ-point phonons with their ground state (9 atoms, 80 k-points): 32 s on 16 vCPUs (Intel Xeon).", "r²SCAN DFPT permittivity and Born charges with their ground state (9 atoms, 80 k-points, further k-points of its own for the field's response): 10 s on 16 vCPUs (AMD EPYC).", "Together these used 11 vCPU-minutes."]}}